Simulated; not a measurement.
{"subject": "Diffusion of one Ag adatom at an A step (with a square microfacet) of Re(0001)", "series": ["Adatoms at an A step (with a square microfacet) of Re(0001), in which the adatom changes", "Ag adatoms at an A step (with a square microfacet) of metals' close-packed faces, in which the substrate's metal changes"], "substrate": "The cell has Re₁₀₈ and one adatom, in 8.25 × 19.58 Å at 90°, and is 24.9 Å high. It was cut from the hcp crystal (a = 2.752 Å in r²SCAN+rVV10, and r²SCAN+rVV10's c/a of 1.618), with close-packed rows along x, and its lowest 54 atoms are held. The slab is the vicinal (1 0 -1 8) face, whose straight steps have no kinks and lie only four or five rows apart. The clean slab was relaxed in each semilocal method, also from one random shake, which found nothing lower by over 0.02 eV. No other reconstruction was tried, whatever the real face does.", "method": {"r²SCAN+rVV10": "Plane-wave PAW in the DFT code, with a cutoff of 450 eV (the middle of a smooth one), 4 × 2 k-points shifted off Γ, Gaussian smearing of 0.15 eV extrapolated to zero, and a dipole correction. Sites and saddles were run without spin, unless a test of each found a lower magnetic state. Each site and saddle is converged to 0.03 eV/Å on DFT's own forces, and each saddle's DFT curvature along its path is negative or nearly zero, unless a doubt says otherwise. Forces had an SCF tolerance of 1e-6 eV an atom, which is looser than the default. Each energy had the default, and the program's search for lower electronic states.", "PBEsol": "Converged in the same way at its own lattice constant (-0.0%), with a cutoff of 420 eV. Its points began at r²SCAN+rVV10's, and it had no search of its own for other sites or paths.", "RPBE": "Converged in the same way at its own lattice constant (+1.2%), with a cutoff of 420 eV. Its points began at r²SCAN+rVV10's, and it had no search of its own for other sites or paths.", "search": "The learned potential PET-MAD-S v1.6.0 and then PET-OMAD-S v1.0.0, corrected to this case's 42 r²SCAN+rVV10 points, proposed the structures. From 17 unlike places it found 8 sites and traced 6 paths between sites, and 3 exchanges with one surface atom, of which DFT followed the lowest if it came within about 0.6 eV of the hops. Every energy here is DFT's, but which sites a saddle joins, and the stability of each point in other directions, rest on that corrected potential. An exchange that DFT didn't follow can still end far below the adatom's lowest site.", "left_out": "The energies have no zero-point or thermal part, and no spin–orbit coupling. The cell is neutral, and the surface has no defects but those named."}, "known_errors": ["Against 5 measured barriers along steps, r²SCAN+rVV10's median error is 35% (0.27 eV), and against 10 measured Ehrlich–Schwoebel barriers it is 0.15 eV (120% of their mean size), with 0.68 eV the worst. PBEsol's are 39% and 136%, and RPBE's 30% and 98%. Always guessing the median measured value would err by 18% and 0.05 eV (44%), so both miss our marks. It was noticed afterwards that one measured descent probably counts from a trap at the step's brink. Counted so, r²SCAN+rVV10's median error falls to 0.10 eV (85%), which still misses. Real steps have kinks, at which descent can be easier. On flat faces, mostly of metals, r²SCAN+rVV10's barriers have a median error of 26% against 87 measurements, which misses our mark of 20%.", "Against 26 measured adsorption energies of metal atoms, nearly all on metals, r²SCAN+rVV10's median error is 26% (0.53 eV; always guessing the measured median gives 15%), and it binds too strongly in 21. That misses our mark of 10%.", "A harder search from other starts, begun on another potential, was made for 7 random cases of this sort (1 slower one had not ended, and may do worse). It changed none of 27 barriers by over 0.03 eV, and 1 more had a value in only one of the searches. Rearranged structures are only met by chance, and it met one over 0.1 eV below the usual search's lowest in none of those cases.", "In 4 random cases at steps, one more layer with a finer k-mesh and more vacuum changed barriers by a mean of 0.02 eV (4% of their mean size) and at most 0.05 eV, and adsorption energies by a mean of 0.01 eV (1% or less of their mean size) and at most 0.01 eV. It changed one case's Ehrlich–Schwoebel barriers by more, from +0.09 to -0.06 eV by a hop, and from -0.07 to -0.16 by exchange. Wider terraces weren't tried. "], "meanings": "An adsorption energy is from the clean slab and the free atom, and is negative where the atom binds. The terrace's hop runs along the step, between the first and second rows behind the edge's own. A barrier for descending counts from the lowest site at the brink, or from the terrace's if the brink has none. An Ehrlich–Schwoebel barrier is the descent's saddle less that of the terrace's hop. In an exchange the adatom takes the place of an atom of the edge, and pushes it out to the step's foot. Exchange on the terrace and along the foot isn't covered, though on some (100) faces it is the terrace's easier move.", "energies_eV": {"barrier for hopping on the terrace": {"r²SCAN+rVV10": 0.108, "PBEsol": 0.116, "RPBE": 0.086}, "barrier for hopping along the step's foot": {"r²SCAN+rVV10": 0.354, "PBEsol": 0.391, "RPBE": 0.276}, "barrier for descending by a hop": {"r²SCAN+rVV10": 0.288, "PBEsol": 0.303, "RPBE": 0.199}, "Ehrlich–Schwoebel barrier, by a hop": {"r²SCAN+rVV10": 0.229, "PBEsol": 0.218, "RPBE": 0.11}, "energy at the step's foot, from the terrace": {"r²SCAN+rVV10": -0.558, "PBEsol": -0.593, "RPBE": -0.372}, "adsorption energy at the step's foot": {"r²SCAN+rVV10": -3.544, "PBEsol": -3.538, "RPBE": -2.526}}, "agreement_between_methods": ["The barrier for hopping along the step's foot spans 0.115 eV among these 3 methods, or 34% of their mean size.", "The adsorption energy at the step's foot spans 1.018 eV among these 3 methods, or 32% of their mean size.", "They agree on the sign of each energy that more than one of them gives."], "rates_per_second": {"about": "At 25, 100, 250 and 400 °C, for crossing one copy of that saddle from the site that its barrier counts from, by transition-state theory with no tunnelling or recrossing. Every method takes r²SCAN+rVV10's prefactors, which treat the adatom alone, on a held slab, as a quantum harmonic oscillator. The prefactors haven't been checked against measurements, and an error of 0.1 eV in a barrier changes a rate 49-fold at 25 °C and 5.6-fold at 400 °C.", "hopping on the terrace": {"prefactor": "1.3e12, 1.3e12, 1.3e12, 1.3e12 (from vibrations of 1.6, 1.7 and 4.1 THz at the site, and 2.1 and 4.2 THz across the saddle)", "note": "The barrier is under 3 kT from 100 °C in RPBE, and from 250 °C in r²SCAN+rVV10 and PBEsol. The motion is then no longer by separate hops, and the rate is only a scale.", "r²SCAN+rVV10": "1.9e10, 4.5e10, 1.2e11, 2.0e11", "PBEsol": "1.4e10, 3.5e10, 9.9e10, 1.8e11", "RPBE": "4.6e10, 9.0e10, 1.9e11, 3.0e11", "fastest_over_slowest": "3.2, 2.5, 1.9, 1.7"}, "hopping along the step's foot": {"prefactor": "3.3e12, 3.3e12, 3.3e12, 3.3e12 (from vibrations of 2.3, 2.9 and 3.9 THz at the site, and 1.9 and 4.2 THz across the saddle)", "r²SCAN+rVV10": "3.4e6, 5.4e7, 1.3e9, 7.3e9", "PBEsol": "8.1e5, 1.7e7, 5.6e8, 3.9e9", "RPBE": "7.1e7, 6.2e8, 7.2e9, 2.8e10", "fastest_over_slowest": "88, 36, 13, 7.3"}, "descending by a hop": {"prefactor": "1.2e12, 1.2e12, 1.2e12, 1.2e12 (from vibrations of 1.5, 1.7 and 4.1 THz at the site, and 2.0 and 4.1 THz across the saddle)", "r²SCAN+rVV10": "1.7e7, 1.6e8, 2.1e9, 8.7e9", "PBEsol": "9.4e6, 1.0e8, 1.5e9, 6.7e9", "RPBE": "5.4e8, 2.6e9, 1.5e10, 4.0e10", "fastest_over_slowest": "57, 25, 10, 6"}}, "sites_and_saddles_in_r²SCAN+rVV10": {"terrace site": {"nearest_neighbours_A": "1 Re at 2.76, 2 Re at 2.77", "distance_beyond_the_edge's_row_A": -3.11, "height_over_the_edge's_row_A": 2.35, "most_displaced_atom_of_the_slab": "Re, by 0.04 Å", "adatom's_Bader_charge_e": -0.03, "adatom's_Hirshfeld_moment_muB": 0.0, "change_in_the_work_function_eV": -0.3, "atoms_around_the_adatom_A": "Ag 0.00 0.00 0.00; Re 0.00 -1.08 -2.54; Re 1.39 1.27 -2.03; Re -1.40 1.27 -2.03; Re 2.75 -1.05 -2.55; Re -2.75 -1.05 -2.55; Re 0.00 3.58 -1.58"}, "saddle on the terrace": {"energy_over_the_terrace_site_eV": 0.108, "nearest_neighbours_A": "1 Re at 2.69, 1 Re at 2.71, 1 Re at 3.22", "distance_beyond_the_edge's_row_A": -3.53, "height_over_the_edge's_row_A": 2.4, "most_displaced_atom_of_the_slab": "Re, by 0.04 Å", "adatom's_Bader_charge_e": -0.01, "adatom's_Hirshfeld_moment_muB": 0.0, "change_in_the_work_function_eV": -0.3, "adatom's_rough_share_of_the_motion_along_the_path": 0.99, "atoms_around_the_adatom_A": "Ag 0.00 0.00 0.00; Re -0.62 1.71 -1.99; Re 0.79 -0.66 -2.50; Re -1.96 -0.63 -2.48; Re 2.14 1.67 -1.99; Re -3.36 1.68 -2.01; Re -0.59 -2.95 -3.07"}, "site at the brink": {"energy_over_the_terrace_site_eV": 0.048, "nearest_neighbours_A": "1 Re at 2.76, 2 Re at 2.79", "distance_beyond_the_edge's_row_A": -0.77, "height_over_the_edge's_row_A": 2.34, "most_displaced_atom_of_the_slab": "Re, by 0.04 Å", "adatom's_Bader_charge_e": -0.09, "adatom's_Hirshfeld_moment_muB": 0.0, "change_in_the_work_function_eV": -0.23, "atoms_around_the_adatom_A": "Ag 0.00 0.00 0.00; Re 0.00 -1.05 -2.55; Re 1.37 1.28 -2.07; Re -1.37 1.28 -2.07; Re 2.75 -1.01 -2.56; Re -2.75 -1.01 -2.56"}, "saddle of the descent by a hop": {"energy_over_the_terrace_site_eV": 0.337, "nearest_neighbours_A": "2 Re at 2.70", "distance_beyond_the_edge's_row_A": 1.04, "height_over_the_edge's_row_A": 2.15, "most_displaced_atom_of_the_slab": "Re, by 0.07 Å", "adatom's_Bader_charge_e": -0.11, "adatom's_Hirshfeld_moment_muB": 0.0, "change_in_the_work_function_eV": -0.21, "adatom's_rough_share_of_the_motion_along_the_path": 1.0, "atoms_around_the_adatom_A": "Ag 0.00 0.00 0.00; Re 1.35 -0.55 -2.27; Re -1.35 -0.55 -2.27; Re 0.00 -2.84 -2.80; Re -1.39 1.51 -3.86; Re 1.39 1.51 -3.86"}, "site at the step's foot": {"energy_over_the_terrace_site_eV": -0.558, "nearest_neighbours_A": "2 Re at 2.79, 2 Re at 2.84, 1 Re at 2.89", "distance_beyond_the_edge's_row_A": 2.44, "height_over_the_edge's_row_A": 0.3, "most_displaced_atom_of_the_slab": "Re, by 0.05 Å", "adatom's_Bader_charge_e": -0.1, "adatom's_Hirshfeld_moment_muB": 0.0, "change_in_the_work_function_eV": -0.1, "atoms_around_the_adatom_A": "Ag 0.00 0.00 0.00; Re 1.43 -0.24 -2.39; Re -1.43 -0.24 -2.39; Re 1.38 -2.34 -0.81; Re -1.38 -2.34 -0.81; Re 0.00 2.07 -2.01; Re 0.00 -2.60 -2.99; Re 2.75 2.08 -2.02; Re -2.75 2.08 -2.02"}, "saddle along the step's foot": {"energy_over_the_terrace_site_eV": -0.204, "nearest_neighbours_A": "1 Re at 2.65, 1 Re at 2.89, 2 Re at 2.99", "distance_beyond_the_edge's_row_A": 2.89, "height_over_the_edge's_row_A": 0.3, "most_displaced_atom_of_the_slab": "Re, by 0.06 Å", "adatom's_Bader_charge_e": -0.02, "adatom's_Hirshfeld_moment_muB": 0.0, "change_in_the_work_function_eV": -0.15, "adatom's_rough_share_of_the_motion_along_the_path": 0.98, "atoms_around_the_adatom_A": "Ag 0.00 0.00 0.00; Re 0.00 -0.68 -2.56; Re 0.00 -2.73 -0.95; Re 1.37 1.62 -2.11; Re -1.38 1.62 -2.11; Re 2.76 -0.67 -2.51; Re -2.76 -0.67 -2.51; Re 2.75 -2.74 -0.95; Re -2.75 -2.74 -0.95"}}, "clean_surface": {"work_function_eV": {"r²SCAN+rVV10": 4.76, "PBEsol": 4.76, "RPBE": 4.5}}, "free_atom": {"moment_muB": {"r²SCAN+rVV10": 1.0, "PBEsol": 1.0, "RPBE": 1.0}}, "run_times": ["r²SCAN+rVV10 relaxation of a bulk metal in the DFT code (2 atoms): 15 s on 8 vCPUs (AMD EPYC).", "r²SCAN+rVV10 relaxation of a clean slab (108 atoms): 1,430 s on 16 vCPUs (Intel Xeon).", "search for sites and paths on the learned potential PET-MAD-S v1.6.0 (109 atoms): 301 s on 8 vCPUs (Intel Xeon).", "r²SCAN+rVV10 single points that steer the search in the DFT code, 4 runs (109 atoms): 14 to 30 s each on one H100.", "search for sites and paths on the learned potential PET-OMAD-S v1.0.0, corrected to the DFT points so far, 5 runs (109 atoms): 179 to 487 s each on 8 vCPUs (AMD EPYC).", "r²SCAN+rVV10 points that settle a minimum, and its search for lower states, in the DFT code, 5 runs (109 atoms): 58 to 78 s each on one H100.", "r²SCAN+rVV10 points that settle a saddle, and its search for lower states, in the DFT code, 3 runs (109 atoms): 70 to 129 s each on one H100.", "r²SCAN+rVV10 single point of a clean slab, with the search for lower states, in the DFT code (108 atoms): 2,062 s on 16 vCPUs (Intel Xeon).", "r²SCAN+rVV10 states of a free atom in the DFT code (1 atoms): 28 s on 8 vCPUs (AMD EPYC).", "r²SCAN+rVV10 single points for the adatom's vibrations in the DFT code, 6 runs (109 atoms): 32 to 41 s each on one H100.", "PBEsol relaxation of a bulk metal in the DFT code (2 atoms): 9 s on 8 vCPUs (AMD EPYC).", "PBEsol relaxation of a clean slab, 2 runs (108 atoms): 100 to 880 s each on 16 vCPUs (Intel Xeon 6975P-C).", "PBEsol single point of a clean slab, with the search for lower states, in the DFT code (108 atoms): 758 s on 16 vCPUs (Intel Xeon).", "PBEsol states of a free atom in the DFT code (1 atoms): 9 s on 8 vCPUs (AMD EPYC).", "PBEsol points that settle a minimum, and its search for lower states, in the DFT code, 3 runs (109 atoms): 37 to 44 s each on one H100.", "PBEsol points that settle a saddle, and its search for lower states, in the DFT code, 3 runs (109 atoms): 41 to 50 s each on one H100.", "RPBE relaxation of a bulk metal in the DFT code (2 atoms): 8 s on 8 vCPUs (AMD EPYC).", "RPBE relaxation of a clean slab, 2 runs (108 atoms): 94 to 1,008 s each on 16 vCPUs (Intel Xeon, Intel Xeon 6975P-C).", "RPBE single point of a clean slab, with the search for lower states, in the DFT code (108 atoms): 627 s on 16 vCPUs (Intel Xeon).", "RPBE states of a free atom in the DFT code (1 atoms): 10 s on 8 vCPUs (AMD EPYC).", "RPBE points that settle a minimum, and its search for lower states, in the DFT code, 3 runs (109 atoms): 36 to 45 s each on one H100.", "RPBE points that settle a saddle, and its search for lower states, in the DFT code, 3 runs (109 atoms): 42 to 333 s each on one H100."]}